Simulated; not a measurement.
{"formula": "RbV2Br8", "space_group": "P-1", "property": "band gap", "method": {"name": "HSE06, without phonons or spin–orbit coupling", "program": "dft", "known_error": "In our tests on 44 magnetic insulators of 3d metals, HSE06 missed the measured gap, mostly an edge of absorption, by 0.7 eV on average, and was usually too wide."}, "notes": ["HSE06 can hold up moments and open a false gap in a compound that is really a metal, as many with one d electron or a mixed valence are.", "Coordinates of k are in the reciprocal axes of the conventional cell.", "The remaining notes are on the crystal's structure and ground state.", "r²SCAN+U+rVV10 can choose the wrong magnetic order, or give one to a crystal that really has none.", "With a U, an order of the d orbitals can distort a crystal far more than it really does."], "caution": "The crystal's structure or ground state is in some doubt; see the notes after the results.", "structure": {"cell": {"a": 7.384, "b": 10.02, "c": 10.87, "alpha": 77.54, "beta": 86.24, "gamma": 82.27}, "sites": [["Rb", "2i", 0.2484, 0.1993, 0.3045], ["V", "2i", 0.2217, 0.6722, 0.4761], ["V", "2i", 0.2955, 0.8002, 0.9883], ["Br", "2i", 0.0634, 0.2251, 0.6038], ["Br", "2i", 0.0713, 0.6559, 0.0356], ["Br", "2i", 0.1601, 0.5777, 0.6897], ["Br", "2i", 0.2479, 0.9697, 0.1061], ["Br", "2i", 0.2829, 0.9091, 0.7777], ["Br", "2i", 0.3412, 0.5157, 0.3496], ["Br", "2i", 0.412, 0.8497, 0.456], ["Br", "2i", 0.4218, 0.332, 0.9818]], "relaxed_in": "r²SCAN+U+rVV10 (U = 1 eV on V)", "starting_structure": "a calculated one from the Alexandria database"}, "values": {"band_gap_eV": 0.4, "gap_type": "direct", "valence_top_at": "zone-boundary point k = (0, 0.5, 0)", "conduction_bottom_at": "zone-boundary point k = (0, 0.5, 0)", "least_direct_gap_eV": 0.4, "sizes_of_the_largest_moments_within_atomic_spheres_μB": {"V": 1.72}}, "ground_state": {"method": "r²SCAN+U+rVV10", "program": "dft", "energy_above_hull_meV_per_atom": 108, "band_gap_eV": 0.0, "magnetic_order": "ferromagnetic"}, "notes_on_the_results": {"notes": ["Both edges belong to the majority spin.", "The valence bands are as high at Γ, to within 0.01 eV.", "The remaining notes are on the crystal's structure and ground state.", "The crystal's relaxation began in space group C2/m with 11 atoms in the primitive cell, and didn't keep that symmetry.", "The ground state's Fermi level lies about 0.2 eV below a gap of about 1.1 eV, with 2 holes between them for every 22 atoms.", "The crystal comes out as a metal with its U, which suits insulators: a U favours moments, and an order of charges or orbitals that would open a gap can be missed."]}, "run_times": {"this_property": ["HSE06 single point with band energies, 3 runs (22 atoms, 12 k-points, spin-polarised): from 83 s (bands at 7 k-points) to 2.2 min (bands at 15 k-points) on 32 vCPUs (Intel Xeon), summing to 5.7 min.", "PBEsol+U single point, 2 runs (22 atoms, 4 k-points, spin-polarised): 19 to 31 s each on 4 vCPUs (Intel Xeon).", "PBEsol+U search for the lowest filling of the orbitals (22 atoms, 4 k-points, spin-polarised, light settings): 3.1 min on 4 vCPUs (Intel Xeon).", "Together these used 3.3 vCPU-hours."]}}